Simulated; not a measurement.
{"formula": "MgCdSeS", "space_group": "P3m1", "property": "piezoelectric response", "method": {"name": "r²SCAN+rVV10, from the Berry phases and stresses of strained cells, the Born charges and the vibrations at Γ, at 0 K, with the response to a field in r²SCAN", "program": "dft", "known_error": "In our tests of r²SCAN on three crystals like wurtzite, d₃₃ was 2 to 20% from the measured one, and a soft crystal's coefficients, or those whose electrons' and atoms' parts largely cancel, can be much further off."}, "notes": ["The coefficients are the independent ones of one domain, in Voigt's notation, with x along a and y in the plane of a and b. e is for a held strain, and d for a free crystal. Both change sign in the inverted crystal.", "The remaining notes are on the crystal's structure and ground state.", "The gap in r²SCAN+rVV10 is typically 20 to 30% too narrow, by our tests."], "structure": {"cell": {"a": 4.176, "c": 6.747}, "sites": [["Mg", "1a", 0, 0, 0], ["Cd", "1b", "1/3", "2/3", 0.4843], ["Se", "1b", "1/3", "2/3", 0.876], ["S", "1a", 0, 0, 0.3619]], "relaxed_in": "r²SCAN+rVV10", "starting_structure": "a calculated one from the Open Quantum Materials Database"}, "values": {"largest_longitudinal_e_C_per_m2": 0.48, "largest_longitudinal_d_pC_per_N": 10.3, "largest_shear_d_pC_per_N": 15.2, "size_of_hydrostatic_d_pC_per_N": 0.4, "largest_longitudinal_g_mV_m_per_N": 134, "largest_thickness_coupling_k2_percent": 3.7, "largest_shear_thickness_coupling_k2_percent": 6.3, "largest_clamped_film_e31f_C_per_m2": 0.44, "largest_harvesting_figure_GPa": 2.7, "e_C_per_m2": {"e15": -0.19, "e22": 0.01, "e31": -0.21, "e33": 0.48}, "d_pC_per_N": {"d15": -13.9, "d22": 0.6, "d31": -5.0, "d33": 10.3}, "elastic_constants_GPa": {"C11": 80.0, "C12": 48.7, "C13": 41.7, "C33": 87.3, "C44": 14.1, "C14": -0.7}}, "ground_state": {"method": "r²SCAN+rVV10", "program": "dft", "energy_above_hull_meV_per_atom": 79, "magnetic_order": "none"}, "notes_on_the_results": {"notes": ["The longitudinal e is largest in size along c, at +0.48 C/m². Of that, −0.53 comes from the electrons with the atoms held, and +1.01 from the atoms' shifts, to which the vibration at 164 cm⁻¹ (54% Cd, 30% Se and 11% S, by kinetic energy) gives +0.54.", "A plate's most nearly longitudinal thickness vibration has a coupling k² of up to 3.7%, with the plate's normal along c. Along it, the static permittivity with the cell held is 7.9, and the stiffness against stretching is 87 GPa. A shear thickness vibration's k² is up to 6.3%, with the normal along (x, y, z) = (0.00, −0.53, 0.85). Its motion is along (x, y, z) = (0.00, 0.89, 0.45), with an e of 0.30 C/m² in size and a stiffness at zero field of 19.0 GPa. The static permittivity along that normal is 7.8.", "In a film that its substrate holds in the plane, the transverse coefficient e₃₁,f, which is the charge on its faces for a stretch in the plane, is up to 0.44 C/m² in size, with the film's normal along c. With that normal, e₃₁,f is −0.44 C/m² for any stretch in the plane. Of the −0.44, +0.53 comes from the electrons with the atoms held, and −0.97 from the atoms' shifts, to which the vibration at 164 cm⁻¹ (54% Cd, 30% Se and 11% S, by kinetic energy) gives −0.53. The harvesting figure e₃₁,f²/ε is up to 2.7 GPa, with the normal along c, where the film's relative permittivity is 8.2.", "In size, the largest longitudinal d is 10.3 pC/N, along c. The largest voltage coefficient g of a plate with electrodes on its faces, which is d over the free crystal's permittivity, both along its normal, is 134 mV m/N, along c. The largest shear coefficient of any cut is 15.2 pC/N in size, with the field along (x, y, z) = (0.00, −0.51, 0.86), and the shear in a plane that contains the field. The hydrostatic coefficient, which is the polarisation that an equal pressure on all sides gives, is 0.4 pC/N in size. For a field along the polar axis, in whichever sense gives the larger result, the least of the three principal strain coefficients is −5.0 pC/N."]}, "run_times": {"this_property": ["r²SCAN+rVV10 finite-difference Γ-point phonons with their ground state (4 atoms, 196 k-points): 15 s on 16 vCPUs (Intel Xeon).", "r²SCAN DFPT permittivity and Born charges with their ground state (4 atoms, 196 k-points, further k-points of its own for the field's response): 26 s on 4 vCPUs (Intel Xeon).", "r²SCAN+rVV10 single point with Berry-phase polarisation, 5 runs (4 atoms, 144 k-points): 9 to 12 s each on 4 vCPUs (Intel Xeon), summing to 57 s.", "Together these used 9.5 vCPU-minutes."]}}